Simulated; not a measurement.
{"formula": "Ba3Au2In", "space_group": "P4/mmm", "property": "relaxed structure and formation energy", "method": {"name": "r²SCAN", "program": "dft", "known_error": "On alloys and other crystals with few anions or none in our tests, it missed measured formation enthalpies by 0.05 eV per atom and volumes by 1.5% on average. Its competing phases and elements may have used any of our builds. Put on one zero, their energies agreed within 0.13 meV per atom in nine of ten, but about one magnetic run in fifty ended in another state."}, "notes": ["A learned potential took the relaxation's first steps, and DFT finished it. No distortion of lower symmetry was looked for, except any that an order of spins or orbitals brings, so the crystal may be unstable against one.", "The values with spin–orbit coupling rest on a further run, with no atom moved. All the others leave it out.", "The hull is built from a list of measured and predicted phases of these elements, in the same method. Most of those were relaxed by a learned potential and then loosely by DFT, which in a few left the potential's cell as it was.", "In our tests the cohesive energies of 22 transition metals missed by 0.4 eV per atom on average, and a compound carries its elements' errors in proportion.", "The states at the Fermi level are averaged over about 0.1 eV.", "A label such as Ba1 counts that element's sites, in the structure's order.", "The formation energy is relative to bcc Ba, fcc Au and tetragonal In.", "Our list of phases has no other structure of this formula, so none was compared."], "structure": {"cell": {"a": 4.017, "c": 12.615}, "sites": [["Ba", "1a", 0, 0, 0], ["Ba", "2g", 0, 0, 0.3157], ["Au", "2h", 0.5, 0.5, 0.1567], ["In", "1d", 0.5, 0.5, 0.5]], "relaxed_in": "r²SCAN", "before_relaxation": {"source": "a calculated one from the Alexandria database", "space_group": "P4/mmm", "cell": {"a": 4.08, "c": 12.565}, "sites": [["Ba", "1a", 0, 0, 0], ["Ba", "2g", 0, 0, 0.3198], ["Au", "2h", 0.5, 0.5, 0.1598], ["In", "1d", 0.5, 0.5, 0.5]]}}, "values": {"formation_energy_eV_per_atom": -0.679, "energy_above_hull_meV_per_atom": 40, "cohesive_energy_eV_per_atom": 3.24, "band_gap_eV": 0.0, "states_at_fermi_level_per_eV_per_atom": 0.76, "unenhanced_sommerfeld_coefficient_mJ_per_K2_per_mol_of_atoms": 1.79, "density_g_per_cm3": 7.51, "volume_Å3_per_atom": 33.93, "magnetic_order": "none", "formation_energy_with_spin_orbit_eV_per_atom": -0.67, "band_gap_with_spin_orbit_eV": 0.0, "states_at_fermi_level_with_spin_orbit_per_eV_per_atom": 0.76, "dimensions_of_bonding": 3, "is_polar": false, "nearest_neighbours_Å": {"Ba–Au": 3.46, "Ba–In": 3.67}, "neighbours": {"Ba1": "8 Au at 3.46 Å and 6 Ba (2 at 3.98 and 4 at 4.02 Å)", "Ba2": "4 Au at 3.48 Å, 4 In at 3.67 Å and 5 Ba (1 at 3.98 and 4 at 4.02 Å)", "Au": "8 Ba (4 at 3.46 and 4 at 3.48 Å)", "In": "8 Ba at 3.67 Å"}, "shortest_distances_of_other_pairs_Å": {"Au–Au": 3.95}, "lowest_mixture_of_other_formulas": [{"formula": "BaAu", "space_group": "Pnma", "share_of_atoms": 0.667, "formation_energy_eV_per_atom": -0.789, "structure_is_from": "the Materials Project"}, {"formula": "BaIn", "space_group": "Cmcm", "share_of_atoms": 0.333, "formation_energy_eV_per_atom": -0.579, "structure_is_from": "the Materials Project"}], "energy_above_that_mixture_meV_per_atom": 40}, "notes_on_the_results": {"notes": ["The relaxed crystal is itself among the listed phases, one from Alexandria.", "No lower state came from starting with parallel spins."]}, "run_times": {"relaxation_and_ground_state": ["The learned potential PET-MAD, first guess at the structure, which DFT may not use (6 atoms): 16 s on 4 vCPUs (AMD EPYC).", "r²SCAN single point, 5 runs (6 atoms): from 9 s (50 k-points, spin-polarised) to 16 s (486 k-points) on 4 vCPUs (AMD EPYC), summing to 56 s.", "r²SCAN relaxation (6 atoms, 243 k-points, 5 steps): 14 s on 4 vCPUs (AMD EPYC).", "r²SCAN relaxation (6 atoms, 486 k-points, 4 steps): 11 s on 16 vCPUs (AMD EPYC).", "r²SCAN single point with band energies (6 atoms, 256 k-points, bands at 130 k-points): 16 s on 4 vCPUs (AMD EPYC).", "r²SCAN single point with density of states (6 atoms, 147 k-points, 1,176-point k-mesh for the density of states): 18 s on 4 vCPUs (AMD EPYC).", "r²SCAN+SOC single point with density of states (6 atoms, 147 k-points, 1,176-point k-mesh for the density of states): 23 s on 16 vCPUs (AMD EPYC).", "Together these used 17 vCPU-minutes."]}}